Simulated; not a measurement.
{"formula": "LaNi2Zn2", "space_group": "I4/mmm", "property": "orbital make-up of the electronic states", "method": {"name": "r²SCAN, with Löwdin's projections of the states", "program": "our DFT code", "known_error": "In our tests on 61 crystals, our DFT code and VASP agreed within 0.05 eV on a centre and 1 point on a share nine times in ten, but another choice of orbitals often changes a share by 10 to 60% of itself, and typically moves a centre by 0.1 eV, or by 0.3 for an early metal's d and 0.7 for a metal's p."}, "notes": ["Our DFT code projects the states on free atoms' orbitals, made orthogonal by Löwdin's method, and our own script averages over energy, so counts and shares are approximate.", "A shell's centre is the mean energy of the middle 80% of its filled states, over all its element's atoms, and its marks are the means around their 10% and 90% points. Its count includes its share of the bonds, so a formally empty shell has one too.", "In our tests against measurement (in arXiv:1505.05245 and arXiv:2007.11150), r²SCAN put the d states of Zn and Cd 1.6 to 3.2 eV too high.", "Energies are from the Fermi level, and states are counted down to −12 eV, or −17 for La 5d and Zn 3d. A shell may have gaps between its marks, so its centre is a mean and needn't be a level. Weight in a distant band can pull a mark far out, and the centre too.", "Densities of states are of both spins, and are converged to about 5%, except beside narrow peaks and in dips. Those at the Fermi level are averaged over about 0.1 eV, so beside a steep edge they take in its tail.", "The rest of the states lies in shells that aren't named, such as most elements' outer s, or in no orbital, as between the atoms. Most metals' empty p shells aren't projected on, so their neighbours' counts and shares take in part of that weight.", "The d shell of La is wide enough to take in part of the neighbours' states, so its weight in the filled states and at the Fermi level can be too high.", "The f shell of La is empty in the free atom, so its count is mixed in from other states, and its weight in the filled states and at the Fermi level depends much on the projection."], "values": {"filled_shells": {"La 5d": {"electrons_per_atom": 2.6, "centre_eV": -2.5, "lower_mark_eV": -5.7, "upper_mark_eV": -0.5}, "La 4f": {"electrons_per_atom": 0.2, "centre_eV": -1.7, "lower_mark_eV": -3.7, "upper_mark_eV": -0.3}, "Ni 3d": {"electrons_per_atom": 9.0, "centre_eV": -1.78, "lower_mark_eV": -2.7, "upper_mark_eV": -0.9}, "Zn 3d": {"electrons_per_atom": 10.0, "centre_eV": -7.36, "lower_mark_eV": -7.7, "upper_mark_eV": -7.0}}, "states_at_the_fermi_level_per_eV_per_atom": 0.55, "mean_states_per_eV_per_atom_in_ranges_from_the_fermi_level": {"−1.5 to 0 eV": 1.16, "−0.3 to 0 eV": 0.57, "0 to 0.3 eV": 0.55, "0 to 1.5 eV": 0.67}, "shares_at_the_fermi_level_percent": {"Ni 3d": 36, "La 5d": 25, "La 4f": 3, "Zn 3d": 1, "the rest": 35}, "states_at_the_fermi_level_per_eV_per_atom_of_its_element": {"La 5d": 0.68, "La 4f": 0.082, "Ni 3d": 0.5, "Zn 3d": 0.009}}, "structure": {"cell": {"a": 3.98, "c": 10.692}, "sites": [["La", "2a", 0, 0, 0], ["Ni", "4e", 0, 0, 0.3876], ["Zn", "4d", 0, 0.5, 0.25]], "relaxed_in": "r²SCAN", "starting_structure": "a calculated one from the Open Quantum Materials Database"}, "ground_state": {"method": "r²SCAN", "program": "our DFT code", "energy_above_hull_meV_per_atom": 64, "magnetic_order": "none"}, "notes_on_the_results": {"notes": ["Within 1.5 eV of the Fermi level the density of states, per eV and atom and averaged over about 0.1 eV, is highest (3.40) at −1.25 eV. It stays above half of that from −1.48 to −1.12 eV. Within 1.5 eV of the Fermi level it is lowest (0.55) at the Fermi level."]}, "run_times": {"this_property": ["Our DFT code, r²SCAN single point with density of states (5 atoms, 10×10×10 k-mesh, 18×18×18 k-mesh for the density of states): 33 s on 4 vCPUs (AMD EPYC)."]}}